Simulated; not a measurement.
{"formula": "Sr2CaO3", "space_group": "Fddd", "property": "dielectric response", "method": {"name": "r²SCAN perturbation theory, at 0 K", "program": "dft", "known_error": "In our tests against measurements, in r²SCAN, electronic permittivities of main-group and closed-shell compounds were typically 4% too high (65 crystals), and static ones under 20 were 4% off (85, mostly measured at room temperature)."}, "notes": ["The indices and the reflectance, at normal incidence, hold well below the gap and above the vibrations, and the polarisability is by Clausius and Mossotti's relation. A single permittivity is a mean over directions, and the single index and the reflectance follow from the mean electronic permittivity. The principal indices are listed lowest first, and the birefringence is their spread.", "Tensors have x along a and y in the plane of a and b, and a Born tensor is that of the atom at its site's listed position, with a row for each direction of the field. An element's sites are numbered in the structure's order.", "The listed frequencies are harmonic, at Γ and transverse, with each degenerate set given once. Stability away from Γ wasn't calculated.", "The remaining notes are on the crystal's structure and ground state.", "The gap in r²SCAN is typically 20 to 30% too narrow, by our tests."], "values": {"static_permittivity": 17.1, "electronic_permittivity": 3.53, "ionic_permittivity": 13.6, "refractive_index": 1.88, "principal_refractive_indices": [1.878, 1.878, 1.88], "birefringence": 0.002, "reflectance_below_the_gap": 0.093, "electronic_polarisability_Å3_per_formula_unit": 10.5, "static_permittivity_tensor": [[17.4, 0, 0], [0, 17.1, 0], [0, 0, 17.0]], "electronic_permittivity_tensor": [[3.53, 0, 0], [0, 3.53, 0], [0, 0, 3.53]], "born_charges_e": [{"site": "Sr1", "mean": 2.42, "tensor": [[2.48, -0.02, 0], [-0.03, 2.39, 0], [0, 0, 2.39]]}, {"site": "Sr2", "mean": 2.43, "tensor": [[2.39, 0.05, 0], [0.05, 2.46, 0], [0, 0, 2.45]]}, {"site": "Ca", "mean": 2.32, "tensor": [[2.31, 0.02, 0], [0.02, 2.32, 0], [0, 0, 2.32]]}, {"site": "O1", "mean": -2.4, "tensor": [[-2.38, 0, 0], [0, -2.46, 0.01], [0, -0.01, -2.36]]}, {"site": "O2", "mean": -2.39, "tensor": [[-2.4, 0, -0.07], [0, -2.35, 0.01], [-0.06, 0, -2.4]]}], "infrared_active_frequencies_cm-1": [97, 107, 123, 126, 142, 154, 187, 188, 199, 205, 211, 217, 224, 229, 247, 253, 259, 273, 286, 286, 327, 330, 336, 346, 373, 443], "permittivity_that_each_adds": [0.0, 0.0, 0.02, 0.02, 0.02, 0.01, 0.0, 0.08, 0.02, 1.17, 4.07, 3.98, 3.1, 0.05, 0.14, 0.07, 0.02, 0.02, 0.14, 0.0, 0.21, 0.35, 0.05, 0.03, 0.03, 0.02], "other_optical_frequencies_cm-1": [94, 102, 120, 124, 128, 132, 132, 142, 151, 154, 159, 163, 180, 191, 195, 213, 216, 218, 231, 234, 248, 249, 255, 261, 264, 269, 279, 284, 289, 300, 303, 313, 314, 323, 325, 345, 356, 381, 418, 424, 438, 458, 486], "highest_polar_longitudinal_frequency_cm-1": 507}, "structure": {"origin_choice": 2, "cell": {"a": 7.134, "b": 10.085, "c": 21.387}, "sites": [["Sr", "16g", 0.125, 0.125, 0.041], ["Sr", "16g", 0.125, 0.125, 0.3761], ["Ca", "16g", 0.125, 0.125, 0.5419], ["O", "16e", 0.386, 0.125, 0.125], ["O", "32h", 0.1197, 0.3693, 0.7109]], "relaxed_in": "r²SCAN", "starting_structure": "a calculated one from the Alexandria database"}, "ground_state": {"method": "r²SCAN", "program": "dft", "energy_above_hull_meV_per_atom": 26, "magnetic_order": "none"}, "notes_on_the_results": {"notes": ["Of the 13.6 that the ions add to the mean permittivity, 4.07 comes from the vibration at 211 cm⁻¹ (kinetic energy 82% O and 15% Sr), 3.98 from that at 217 cm⁻¹ (81% O and 17% Sr) and 3.10 from that at 224 cm⁻¹ (56% O, 32% Ca and 11% Sr). The lowest vibration that adds 0.1 or more is at 205 cm⁻¹ (54% Sr, 27% O and 19% Ca), and adds 1.17. The polar vibrations' mean frequency, weighted by what each adds and taken over inverse squares, is 220 cm⁻¹.", "The lowest optical vibration's kinetic energy is 91% Sr, and the highest one's 84% O and 11% Ca.", "The structure's symmetry forbids piezoelectricity."]}, "run_times": {"this_property": ["r²SCAN DFPT Γ-point phonons, permittivity and Born charges with their ground state (24 atoms, 32 k-points, further k-points of its own for the field's response): 2.1 min on 4 vCPUs (AMD EPYC 9R45)."]}}